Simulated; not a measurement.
{"formula": "FeNi", "space_group": "C2/m", "property": "electric field gradients and quadrupole couplings", "method": {"name": "r²SCAN", "program": "our DFT code", "known_error": "In our tests on 74 crystals, none a known magnet or with a U, 83 quadrupole couplings lay typically 10% from the measured ones, but small ones can be far off, and in four salts with nearly degenerate d orbitals Fe's Mössbauer splittings were mostly 1.6 to 3 times too large."}, "notes": ["The gradients are for atoms at rest. Vzz is the tensor's principal value of largest size. A coupling is the size of eQVzz/h, for the isotope's tabulated quadrupole moment Q (Stone, IAEA, INDC(NDS)-0833, 2021).", "The gradient at Ni is less sure than the known error says. In our repeats of gradients over 0.3 × 10²¹ V/m² that passed our other checks, our DFT code's and VASP's sizes differed by over a quarter at 17 of 48 sites of Ni and 12 of 44 of Ir, against 4% of all others.", "The gradients are those of the magnetic state, whose order, uneven filling of the orbitals or slight distortion can give a site a gradient or an asymmetry that the structure's symmetry forbids. Where it makes a site's atoms differ, the largest is given. An NQR line leaves out the hyperfine field of that order, which would split it.", "The remaining notes are on the crystal's structure and ground state.", "r²SCAN puts the magnetic metals Cr, Fe and Co too low in energy beside many of their compounds, so one that has been made can seem unstable, most of all where that element is among its competing phases.", "r²SCAN can give a metal moments that are too large, or that the real one lacks, and can choose the wrong order."], "caution": "Some of these results are doubtful; see the notes after them.", "structure": {"cell": {"a": 9.332, "b": 2.499, "c": 4.335, "beta": 117.24}, "sites": [["Fe", "4i", 0.1199, 0, 0.2841], ["Ni", "4i", 0.3715, 0, 0.2109]], "relaxed_in": "r²SCAN", "starting_structure": "a calculated one from the Alexandria database"}, "values": {"sites": {"Fe": {"Vzz_1e21_V_per_m2": 3.13, "asymmetry": 0.01}, "Ni": {"Vzz_1e21_V_per_m2": 1.64, "asymmetry": 0.44, "Vzz_axis": "towards a neighbouring Ni", "isotope": "61Ni", "quadrupole_coupling_size_MHz": 6.42, "highest_NQR_line_MHz": 3.31}}}, "ground_state": {"method": "r²SCAN", "program": "our DFT code", "energy_above_hull_meV_per_atom": 80, "magnetic_order": "ferromagnetic"}, "notes_on_the_results": {"notes": ["By Löwdin's projections, Ni's d orbitals hold 8.82 electrons, and dxy + dx²−y² − (dxz + dyz)/2 − dz² is +0.03, with z along the axis of Vzz. These counts move charge from anions to cations, so they compare only between sites with like neighbours, and to about 0.03 electron. A positive imbalance makes Vzz more positive, but uneven p orbitals, which aren't counted, often outweigh it.", "At Fe, a coarser mesh of k-points may change the gradient by up to a quarter, or by 0.04 × 10²¹ V/m² where it is small.", "The remaining notes are on the crystal's structure and ground state.", "The crystal lies 80 meV per atom above another structure of this formula, a measured one (COD 9010017) in space group P4/mmm."]}, "run_times": {"this_property": ["Our DFT code, r²SCAN single point with electric field gradients, 2 runs (4 atoms, spin-polarised): 2.2 min (9,720 k-points) and 3.5 min (24,000 k-points) on 16 vCPUs.", "Our DFT code, r²SCAN single point (4 atoms, 5,292 k-points, spin-polarised): 1.7 min on 16 vCPUs (Intel Xeon).", "Together these used 2.0 vCPU-hours."]}}